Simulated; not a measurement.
{"formula": "Rb2EuMgBi2", "space_group": "P-4m2", "property": "magnetic ordering temperature, exchange couplings and magnons", "method": {"name": "r²SCAN+U (U = 5.4 eV on Eu) linear response, with a classical Monte Carlo", "program": "The DFT code and UppASD 6.0.2", "known_error": "It gave 0.5 to 2.9 times the measured one, and came within a quarter for none."}, "notes": ["The spins are turned slightly, with all the electrons free to relax, and the energy is mapped on E = −Σ J e·e over pairs of unit vectors, so a positive J favours parallel spins.", "The Curie–Weiss temperature is much rougher than an ordering temperature, and can have the wrong sign where couplings compete.", "A coupling's neighbours are the number of such pairs that an atom of its first site has, on average.", "With the same couplings, quantum spins S would have mean-field and Curie–Weiss temperatures (S + 1)/S times as large as these classical ones.", "The model leaves out the spins' dipolar energy, which matters where they order at a few kelvin.", "With a U the couplings and magnons may still be too strong. Classical spins order too low, which can hide that in the temperature.", "The values leave out spin–orbit coupling.", "The remaining notes are on the crystal's structure and ground state.", "r²SCAN can make the volume of a compound of divalent Eu 5% too small.", "r²SCAN puts europium's filled 4f states too high, so the real gap may be much wider than r²SCAN's.", "With spin–orbit coupling a gap in r²SCAN+rVV10 is usually too narrow, so it needn't be nearer the real one than the gap without.", "r²SCAN+rVV10 can choose the wrong magnetic order, or give one to a crystal that really has none."], "caution": "Some of these results are doubtful; see the notes after them.", "values": {"neel_temperature_K": 12, "mean_field_temperature_K": 26, "curie_weiss_temperature_K": -31, "model_keeps_the_order": true, "magnon_bandwidth_meV": null, "mean_spins_with_what_they_induce_μB": {"Eu": 7.02}, "chief_couplings": [{"pair": "Eu–Eu", "distance_Å": 5.23, "neighbours": 4, "spins": "opposed", "J_meV": -1.82}, {"pair": "Eu–Eu", "distance_Å": 7.4, "neighbours": 4, "spins": "parallel", "J_meV": -0.05}, {"pair": "Eu–Eu", "distance_Å": 8.72, "neighbours": 2, "spins": "opposed", "J_meV": 0.02}, {"pair": "Eu–Eu", "distance_Å": 10.47, "neighbours": 4, "spins": "parallel", "J_meV": -0.22}]}, "structure": {"cell": {"a": 5.234, "c": 8.719}, "sites": [["Rb", "2g", 0, 0.5, 0.3576], ["Eu", "1a", 0, 0, 0], ["Mg", "1b", 0.5, 0.5, 0], ["Bi", "2g", 0, 0.5, 0.7936]], "relaxed_in": "r²SCAN+rVV10", "starting_structure": "a calculated one from the Open Quantum Materials Database"}, "ground_state": {"method": "r²SCAN+rVV10", "program": "dft", "energy_above_hull_meV_per_atom": 6, "magnetic_order": "antiferromagnetic"}, "notes_on_the_results": {"notes": ["Europium's couplings are weak, so they can be sensitive to the PAW data, to the U, and to the orbitals on which that acts, which here are orthogonalised pseudo-atomic ones.", "In this calculation it is an insulator.", "All of one atom's couplings add up to: Eu +6.63 meV. In such a sum each counts as positive where it favours this order. The model fades them out between 7 and 14 Å, and each sum is of the faded ones, though the chief couplings are given whole. In the model, parallel spins lie 7.3 meV per spin above this order, with the structure held.", "Cooled in UppASD, the model ends in another collinear order, 0.04 meV per spin below this order. That gain is only 1.0% of the cooled state's energy. In that state the Eu–Eu pairs at 10.17 Å that are parallel in this order have a mean cosine of −1.00, and the Eu–Eu pairs at 11.44 Å that are opposed in this order have a mean cosine of +1.00. It differs only in how its layers are stacked, so it counts as the same.", "In one direction its order has next to no stiffness, since its layers or chains are hardly coupled or since couplings cancel, and a lone layer or chain of such spins never quite orders. So the Monte Carlo's figure is only an estimate: the temperature at which the order spreads across the finite sample that was simulated, or across one of its layers. Whether and where the real crystal orders would depend on its anisotropy and on quantum fluctuations, which are left out.", "Since this order isn't stable in the model, it has no magnons.", "The response is on a k-mesh of 75 points, with a smearing of 0.05 eV."]}, "run_times": {"this_property": ["r²SCAN+U single point (12 atoms, 32 k-points, spin-polarised, light settings): 13 s on 4 vCPUs (AMD EPYC).", "r²SCAN+U single point with exchange couplings (12 atoms, 75 k-points, spin-polarised): 5.0 min on 16 vCPUs (Intel Xeon).", "UppASD, classical Heisenberg Monte Carlo temperature scan with the model's ground state (2 spins and 46 couplings per cell, supercells of some thousands of spins): 2.2 min on 2 vCPUs (AMD EPYC).", "Together these used 86 vCPU-minutes."]}}